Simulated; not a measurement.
{"reaction": "SiH → Si + H", "what": "Loss of H from silicon monohydride as a radical, in the gas", "about": "Each species is calculated as one uncharged molecule in vacuum, in its lowest form found, whatever its form in a real solid, liquid or vapour. Molecules are chosen to fill series, and some have never been made.", "series": ["Loss of H from MH as a radical, in the gas", "Loss of X from SiX as a radical, in the gas", "Loss of H from SiHₙ as a radical, in the gas"], "method": {"program": "The DFT code, in Gaussian basis sets, with all electrons and scalar relativity (X2C).", "structures": "Shapes, conformers and spins were searched with the learned potential OrbMol-v2. The lowest few of each spin were then relaxed in PBE0-D3(BJ), which also gave the harmonic vibrations. That used x2c-TZVPPall on C and H, and the energies' basis on other atoms.", "energies": "Single points on those structures, each with a search for lower electronic states, in x2c-TZVPPall (quadruple zeta from K on) with added diffuse functions, and with no counterpoise correction. Open shells are unrestricted, and so is a singlet where that lowers it. Each species has the spin that is lowest in ωB97M-V, which is the main method. ωB97M(2) is a double hybrid.", "CCSD(T)": "On restricted Hartree–Fock orbitals, in x2c-TZVPPall, plus MP2's change on going to x2c-QZVPPall with added diffuse functions. Hf to Hg instead have cc-pwCVTZ-PP and cc-pwCVQZ-PP, with core potentials. The valence is correlated, with any shells just under it, and the rest is frozen. It isn't extrapolated to a complete basis.", "thermal_terms": "An ideal gas at 1 bar, of rigid rotors with PBE0-D3(BJ)'s unscaled harmonic vibrations. The entropy of modes under about 100 cm⁻¹ is damped by Grimme's formula. Only one conformer counts, so entropies and free energies of floppy molecules are rough. All the methods share these terms, and the spin–orbit shift.", "charges_and_bond_orders": "Intrinsic charges and spin populations come from the DFT code's own form of intrinsic atomic orbitals, and bond orders are Wiberg–Mayer indices in similar orbitals.", "spin_orbit_coupling": "Only degenerate radicals' first-order lowering is counted, from their PBE0 orbitals, or for a free atom from the DFT code's built-in PBE atom."}, "check_against_measurements": "On 36 measured main-group bond enthalpies (nearly all to H, halogens or alkyls, and none of them to Ga or In), ωB97M-V is off by a mean of 10 kJ/mol (3.1%), and passes the marks that were set beforehand. Its changes between like molecules are 18% off, and 40 of the 40 clear ones have the right sign. The other methods' mean errors are PBE0-D3(BJ) 4.7% on 39, r²SCAN-D4 5.4% on 39, ωB97M(2) 3.3%, CCSD(T) 3.3% on 38. Cases that the two ωB97M functionals were probably fitted to don't count for those.", "check_of_the_search": "Of 139 random reactions that were searched again, with 2.5 times the effort and other random starts, 0 of 263 species and 2 of 32 saddles came out over 4 kJ/mol lower. The largest fall in a barrier was 41 kJ/mol (13%). The reaction enthalpies moved by a mean of 0.1 kJ/mol (0.04%). That leaves out 1 whose repeat hadn't ended.", "products_less_reactants": {"enthalpy_at_298_K_kJ_per_mol": {"ωB97M-V": 303.3, "PBE0-D3(BJ)": 291.5, "r²SCAN-D4": 294.3, "ωB97M(2)": 296.6, "CCSD(T)": 297.3}, "agreement": "The 5 values agree on its sign. They span 12 kJ/mol, or 4% of ωB97M-V's.", "its_parts_kJ_per_mol": {"ωB97M-V electronic energy": 311.8, "spin–orbit shift": -0.9, "PBE0-D3(BJ) zero-point energy": -12.1, "heating to 298 K": 4.5}, "PBE0-D3(BJ)_entropy_at_298_K_J_per_mol_K": 85, "ωB97M-V_Gibbs_energy_at_1_bar_kJ_per_mol": {"298 K": 278, "500 K": 260, "700 K": 242}, "D3(BJ)_dispersion's_part_of_PBE0's_value_kJ_per_mol": 1.0}, "the_broken_bond_in_PBE0-D3(BJ)": {"ligand": "H", "distances_Å": {"Si–H": 1.531}, "bond_order": 0.99, "relaxed_force_constant_N_per_m": 234, "ligand's_intrinsic_charge_e": -0.11, "ligand's_Bader_charge_e": -0.71, "electronic_energy_to_part_the_unrelaxed_fragments_kJ_per_mol": 299, "their_relaxation_afterwards_kJ_per_mol": {"the rest": 0, "the ligand": 0}}, "ceilings_on_the_rate": {"method": "A rough ceiling, as no path was searched: the equilibrium constant, times the rate at which the two products would rejoin if every collision of hard spheres 5 Å across did so, and at most kT/h. A barrier to rejoining, a change of spin or the need to line up makes the real rate lower, perhaps by powers of ten. It's the forward rate alone, in the high-pressure limit, so a small molecule at a reactor's pressure can be far slower, and a surface far faster. The rates aren't checked against measurements, and an error of 10 kJ/mol changes one 8-fold at 300 °C. The methods share their entropies, whose error can be tenfold too, and isn't in the spread.", "200 °C": {"log10_of_the_rate_per_s": {"ωB97M-V": -18.4, "PBE0-D3(BJ)": -17.1, "r²SCAN-D4": -17.4, "ωB97M(2)": -17.7, "CCSD(T)": -17.7}, "spread_across_methods_in_powers_of_ten": 1.3, "in_ωB97M-V": {"set_by": "the products' parting", "ΔH_kJ_per_mol": 305, "log10_of_the_prefactor_of_exp(−ΔH/RT)_per_s": 15.3}}, "300 °C": {"log10_of_the_rate_per_s": {"ωB97M-V": -12.6, "PBE0-D3(BJ)": -11.5, "r²SCAN-D4": -11.7, "ωB97M(2)": -11.9, "CCSD(T)": -12.0}, "spread_across_methods_in_powers_of_ten": 1.1, "in_ωB97M-V": {"set_by": "the products' parting", "ΔH_kJ_per_mol": 307, "log10_of_the_prefactor_of_exp(−ΔH/RT)_per_s": 15.4}}, "400 °C": {"log10_of_the_rate_per_s": {"ωB97M-V": -8.4, "PBE0-D3(BJ)": -7.5, "r²SCAN-D4": -7.7, "ωB97M(2)": -7.9, "CCSD(T)": -8.0}, "spread_across_methods_in_powers_of_ten": 0.9, "in_ωB97M-V": {"set_by": "the products' parting", "ΔH_kJ_per_mol": 308, "log10_of_the_prefactor_of_exp(−ΔH/RT)_per_s": 15.4}}}, "species": [{"species": "SiH", "name": "silicon monohydride", "formula": "HSi", "spin": "doublet", "⟨S²⟩_in_ωB97M-V": 0.752, "spins_tried": ["doublet", "quartet"], "starts_relaxed": {"by the learned potential": 18, "by DFT, until clearly higher": 2}, "in_PBE0-D3(BJ)": {"bonds_to_the_centre": [{"ligand": "H", "count": 1, "distances_Å": {"Si–H": 1.531}, "bond_order": 0.99, "relaxed_force_constant_N_per_m": 234, "ligand's_intrinsic_charge_e": -0.11}], "centre's_charge_e": {"intrinsic": 0.11, "Bader": 0.71}, "centre's_intrinsic_spin_population": 1.02, "dipole_moment_D": 0.12, "highest_filled_level_eV": -5.53, "orbital_gap_eV": 2.25, "zero_point_energy_kJ_per_mol": 12.1, "entropy_at_298_K_J_per_mol_K": 198, "strongest_harmonic_infrared_bands_[cm⁻¹,km/mol]": [[2020, 264]], "atoms_Å": "Si 0.000 0.000 0.000; H -0.409 0.692 1.303"}}, {"species": "Si", "name": "silicon atom", "formula": "Si", "spin": "triplet", "⟨S²⟩_in_ωB97M-V": 2.002, "spins_tried": ["singlet", "triplet"], "electronic_energies_of_other_low_spins_over_this_one_kJ_per_mol": {"broken-symmetry singlet (a mixture of spins, with ⟨S²⟩ = 1.00 in ωB97M-V)": {"ωB97M-V": 36.5, "PBE0-D3(BJ)": 24.8, "r²SCAN-D4": 25.7, "ωB97M(2)": 41.6}}, "in_PBE0-D3(BJ)": {"centre's_intrinsic_spin_population": 2.0, "dipole_moment_D": 0.0, "highest_filled_level_eV": -5.61, "orbital_gap_eV": 2.22, "zero_point_energy_kJ_per_mol": 0.0, "entropy_at_298_K_J_per_mol_K": 168, "atoms_Å": "Si 0.000 0.000 0.000"}}, {"species": "H", "name": "hydrogen atom", "formula": "H", "smiles": "[H]", "spin": "doublet", "⟨S²⟩_in_ωB97M-V": 0.75}], "run_times": ["search over shapes, conformers and spins, with the learned potential OrbMol-v2 (2 atoms): 8 s on 4 vCPUs (AMD EPYC).", "PBE0-D3(BJ) relaxations and vibrations, in the DFT code, 3 runs (1 to 2 atoms): 4 to 17 s each on 4 vCPUs (AMD EPYC, Intel Xeon).", "single points in four functionals, with PBE0's charges and bond orders, in the DFT code, 4 runs (1 to 2 atoms): 7 to 14 s each on 4 vCPUs (AMD EPYC, Intel Xeon).", "CCSD(T) in a triple-zeta basis, and MP2 in a quadruple-zeta one, in the DFT code, 3 runs (1 to 2 atoms): 2 to 6 s each on 4 vCPUs (AMD EPYC).", "PBE0-D3(BJ) single points of the two unrelaxed fragments, in the DFT code (1 atoms): 5 s on 4 vCPUs (AMD EPYC)."]}